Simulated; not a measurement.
{"formula": "TiNbMoGa", "space_group": "P4mm", "property": "electric field gradients and quadrupole couplings", "method": {"name": "r²SCAN", "program": "dft", "known_error": "In our tests on 74 crystals, 83 quadrupole couplings of various elements lay typically 10% from the measured ones, and within 25% four times in five, though small ones can be far off."}, "notes": ["The gradients are for atoms at rest. Vzz is the tensor's principal value of largest size. A coupling is the size of eQVzz/h, for the isotope's tabulated quadrupole moment Q (Stone, IAEA, INDC(NDS)-0833, 2021)."], "caution": "Some of these results are doubtful; see the notes after them.", "structure": {"cell": {"a": 3.276, "c": 6.015}, "sites": [["Ti", "1a", 0, 0, 0], ["Nb", "1a", 0, 0, 0.4883], ["Mo", "1b", 0.5, 0.5, 0.2421], ["Ga", "1b", 0.5, 0.5, 0.7517]], "relaxed_in": "r²SCAN", "starting_structure": "a calculated one from the Alexandria database"}, "values": {"sites": {"Ti": {"Vzz_1e21_V_per_m2": -1.02, "asymmetry": 0.0, "isotope": "49Ti", "quadrupole_coupling_size_MHz": 6.07, "highest_NQR_line_MHz": 1.3}, "Nb": {"Vzz_1e21_V_per_m2": -1.41, "asymmetry": 0.0, "isotope": "93Nb", "quadrupole_coupling_size_MHz": 10.9, "highest_NQR_line_MHz": 1.82}, "Mo": {"Vzz_1e21_V_per_m2": 5.64, "asymmetry": 0.0, "isotope": "95Mo", "quadrupole_coupling_size_MHz": 3.0, "highest_NQR_line_MHz": 0.899}, "Ga": {"Vzz_1e21_V_per_m2": -3.96, "asymmetry": 0.0, "Vzz_axis": "along c (towards a neighbouring Mo)", "isotope": "69Ga", "quadrupole_coupling_size_MHz": 16.4, "highest_NQR_line_MHz": 8.19}}}, "ground_state": {"method": "r²SCAN", "program": "dft", "energy_above_hull_meV_per_atom": 27, "magnetic_order": "none"}, "notes_on_the_results": {"notes": ["By Löwdin's projections, Ga's p orbital along the axis of Vzz holds 0.94 electrons, and the two across it 0.83 each on average. These counts move charge from anions to cations, so they compare only between sites with like neighbours, and to about 0.03 electron. In our tests an imbalance of under 0.2 electron followed the gradient poorly.", "At Ti, Nb and Mo, a coarser mesh of k-points may change the gradient by up to a quarter, or by 0.04 × 10²¹ V/m² where it is small."]}, "run_times": {"this_property": ["r²SCAN single point with electric field gradients (4 atoms, 14,976 k-points): 22 s on 16 vCPUs (AMD EPYC).", "r²SCAN single point with electric field gradients (4 atoms, 5,832 k-points): 36 s on 4 vCPUs (AMD EPYC).", "r²SCAN single point (4 atoms, 3,136 k-points): 31 s on 4 vCPUs (AMD EPYC).", "Together these used 10 vCPU-minutes."]}}